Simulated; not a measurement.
{"property": "core-level binding energies and their shifts (XPS)", "surface": "bare CoSi₂(111), ending in a Si–Co–Si trilayer", "species": "N2O (nitrous oxide), after a reaction on the surface. It is split into N2 (bonded to the surface's Co) and O (bonded to the surface's Si). Within the adsorbate 1 N–O bond opened. Within the slab 4 Co–Si bonds opened and 1 Co–Si bond formed.", "structure_from": "r²SCAN+rVV10 in our DFT code relaxed it, after a search with a learned potential. That search was for the whole adsorbate and met this product on the way, so other products may lie lower, and the barrier to it wasn't calculated. In that functional it lies at -3.44 eV from the clean slab and the free adsorbate.", "series": ["Core levels of the products of the adsorption of oxidants on bare CoSi₂(111), ending in a Si–Co–Si trilayer, changing the oxidant", "Core levels of the products of the adsorption of N2O on bare silicides and aluminides, changing the compound"], "slab": "The slab was cut from the bulk crystal, with 3 Si–Co–Si trilayers. The lowest is held at the bulk's places. Here its cell has 54 Si, 27 Co, 2 N and O in all, on 1.10 nm², which makes 0.91 of the added species per nm².", "definition": "A binding energy is the energy that takes one electron out of that atom's core shell, with the other electrons relaxed and the nuclei held, as in the main line of an X-ray photoelectron spectrum (XPS). It counts from the Fermi level. For a shift from a gas, the clean face's work function is added. A shift is this line less the other, so that a positive one is a higher binding energy. Its initial-state part is the change in the depth of the shell's Kohn–Sham level without a hole, and its final-state part is the rest, which is negative where the hole is better screened. Satellites, multiplets and vibrations are left out.", "method": "Plane-wave PAW DFT in VASP 6.6.1, in r²SCAN, RPBE and PBEsol, all on that one structure, with a cutoff of 450 eV, real-space projectors, Gaussian smearing of 0.15 eV, a shifted 3×3 mesh, and the Coulomb kernel cut off across the vacuum. The PAW files are Si_GW, Co, N_GW and O. Each energy is the difference of two self-consistent total energies, with and without the hole (ΔSCF). The hole is spherical and has no spin, and the rest of the core is frozen. The runs have no spin. The electron goes to the Fermi level. Our own classical correction, for a charge and its mirror image with the calculated dipole, takes out the repulsion of the hole's periodic images. Charges are Bader's, from critic2, and count the hole's own. They're only a rough guide to a shift, since a hole makes its atom's basin swell, and the border between two atoms of one element moves easily. So a species' gain of Bader electrons overstates what the hole draws from the slab, most of all where its atom is bonded to the surface. A bond here is a distance within about 0.4 Å of the sum of two covalent radii.", "scale": "The calculation gives only differences, so each functional is made to match one measured line of each element, which no shift depends on: O 1s at 539.9 eV in H2O gas (as given by Ozaki et al., 2016); N 1s at 405.52 eV in NH3 gas (as given by Jana and Herbert, 2023); Si 2p3/2 at 107.1 eV in SiH4 gas (our estimate from the 107.3 eV that Ozaki et al., 2016 give for Si 2p, which we take for the doublet's centre); Co 2p3/2 at 778.06 eV from the Fermi level in CoTe₂ (as given by Shelke et al., 2025).", "known_errors": "Our lab check was on faces of metals, clean and with atoms or small molecules. r²SCAN missed 19 measured shifts of the substrate's own top atoms by 0.07 eV on average, or 20% of their mean size (RPBE by 0.06 eV and PBEsol by 0.06 eV), and by 0.1 at most, and had the right sign in 15 of the 15 of 0.2 eV or more. It missed 34 binding energies by 0.20 eV on average, or 0.05% (RPBE by 0.26 eV and PBEsol by 0.27 eV), and by 0.7 at most. In a change of those from one species or surface to another it missed by 0.29 eV, or 23% of the changes' mean size. That met our own marks. It had no case like this one, with such a species on this sort of substrate, so these values' errors may be larger. The scale of Co is set in a metallic crystal, and carries over to other materials less well. On such scales r²SCAN's binding energies of gases were off from measurements by -0.1 to +0.1 eV for Sn, -1.2 to -0.3 eV for Ti, -1.1 to -0.3 eV for Cr, +0.3 to +0.4 eV for Fe and +0.2 to +0.9 eV for Co (at most 0.3%), and no other element was tested. A distance between such a line and another element's has that error too, and shifts between like compounds should be surer. On the molecules by which we chose the PAW files, r²SCAN's shifts differed on average from those of all-electron PySCF, whose whole core relaxes, by 0.03 eV for O (2%; 8 molecules; 0.05 eV in the final-state part alone), 0.04 eV for N (1%; 8 molecules; 0.02 eV in the final-state part alone), 0.18 eV for Si (7%; 6 molecules; 0.11 eV in the final-state part alone) and 0.04 eV for Co (5%; 2 molecules; 0.17 eV in the final-state part alone). In tests on Al, Cu or Ru, a line moved by 0.02 eV on average and 0.07 at most with the holes twice as far apart, at the same coverage (6 holes, in PBEsol); by 0.01 eV on average and 0.02 at most with a finer k-mesh (6 holes, in PBEsol); by 0.04 eV on average and 0.14 at most with a cutoff of 600 eV and exact projectors (6 holes, in r²SCAN). At the top of a tall species the holes' distance moved one by 0.11 eV. No thicker slab of a metal was tested. No shift of a surface species from a free molecule was checked against measurements, and such a one also has the error of the face's vacuum level. The lines are for this coverage, and include the field of the species in the other cells. In three PBEsol tests outside metals, a quarter of the coverage moved a line by 0.14 to 0.37 eV, or 14 to 27% of the species' change to the vacuum level. A line also depends on its structure: bonds 0.02 Å shorter moved one molecule's Hf 4f by 0.22 eV.", "substrate": {"about": "Its own lines are of a hole in a supercell of 81 atoms of the bulk crystal, at the slab's calculated lattice. The scales' crystals have lattices of their own, so even a pure metal's line can differ a little from the one that sets its scale.", "binding_energy_eV": {"Co 2p3/2": {"r²SCAN": 778.54, "RPBE": 778.61, "PBEsol": 778.59}, "Si 2p3/2": {"r²SCAN": 99.39, "RPBE": 99.5, "PBEsol": 99.58}}, "clean_face's_work_function_eV": {"r²SCAN": 5.29, "RPBE": 5.06, "PBEsol": 5.2}, "work_function_with_the_species_in_r²SCAN_eV": 5.23}, "lines": [{"line": "O 1s", "atom": "O1", "which_is": "O, bonded to 2 Si of the surface", "atoms_like_it_with_itself": 1, "bond_lengths_ang": {"surface Si": [1.71, 1.74]}, "height_over_the_clean_face's_outermost_heavy_atom_ang": -0.6, "binding_energy_eV": {"r²SCAN": 530.28, "RPBE": 530.3, "PBEsol": 530.52}, "shifts": [{"from": "free N2O's O bonded to N", "eV": {"r²SCAN": -6.24, "RPBE": -6.29, "PBEsol": -6.1}, "initial-state_part_in_r²SCAN_eV": -1.53, "final-state_part_in_r²SCAN_eV": -4.71}], "in_r²SCAN": {"bader_charge_without_and_with_the_hole_e": [-1.62, -1.03], "species'_gain_of_bader_electrons_with_the_hole": 0.41, "correction_for_the_hole's_images_already_included_eV": 0.0}}, {"line": "N 1s", "atom": "N2", "which_is": "N in N2, bonded to N, and to Co of the surface", "atoms_like_it_with_itself": 1, "bond_lengths_ang": {"N": [1.11], "surface Co": [1.8]}, "height_over_the_clean_face's_outermost_heavy_atom_ang": 2.5, "binding_energy_eV": {"r²SCAN": 400.11, "RPBE": 399.92, "PBEsol": 400.09}, "shifts": [{"from": "free N2O's N bonded to N", "eV": {"r²SCAN": -3.12, "RPBE": -3.29, "PBEsol": -3.18}, "initial-state_part_in_r²SCAN_eV": 1.15, "final-state_part_in_r²SCAN_eV": -4.27}], "in_r²SCAN": {"bader_charge_without_and_with_the_hole_e": [-0.51, -0.8], "species'_gain_of_bader_electrons_with_the_hole": 0.92, "correction_for_the_hole's_images_already_included_eV": -0.01}}, {"line": "N 1s", "atom": "N3", "which_is": "N in N2, bonded to N", "atoms_like_it_with_itself": 1, "bond_lengths_ang": {"N": [1.11]}, "height_over_the_clean_face's_outermost_heavy_atom_ang": 3.6, "binding_energy_eV": {"r²SCAN": 398.58, "RPBE": 398.47, "PBEsol": 398.59}, "shifts": [{"from": "free N2O's N bonded to N", "eV": {"r²SCAN": -4.64, "RPBE": -4.74, "PBEsol": -4.68}, "initial-state_part_in_r²SCAN_eV": 0.24, "final-state_part_in_r²SCAN_eV": -4.88}], "in_r²SCAN": {"bader_charge_without_and_with_the_hole_e": [0.3, -0.63], "species'_gain_of_bader_electrons_with_the_hole": 0.98, "correction_for_the_hole's_images_already_included_eV": 0.0}}, {"line": "Si 2p3/2", "atom": "Si4", "which_is": "surface Si bonded to 3 Co and 2 Si, and to O of the species", "atoms_like_it_with_itself": 1, "bond_lengths_ang": {"Co": [2.27, 2.29, 2.35], "Si": [2.54, 2.61], "species O": [1.74]}, "height_over_the_clean_face's_outermost_heavy_atom_ang": -1.4, "binding_energy_eV": {"r²SCAN": 99.9, "RPBE": 99.97, "PBEsol": 100.04}, "shifts": [{"from": "the substrate's own line", "eV": {"r²SCAN": 0.51, "RPBE": 0.47, "PBEsol": 0.46}, "initial-state_part_in_r²SCAN_eV": 0.38, "final-state_part_in_r²SCAN_eV": 0.13}], "in_r²SCAN": {"bader_charge_without_and_with_the_hole_e": [1.15, 0.31], "correction_for_the_hole's_images_already_included_eV": 0.0}}, {"line": "Co 2p3/2", "atom": "Co5", "which_is": "surface Co bonded to 4 Si, and to N of the species", "atoms_like_it_with_itself": 1, "bond_lengths_ang": {"Si": [2.26, 2.26, 2.27, 2.33], "species N": [1.8]}, "height_over_the_clean_face's_outermost_heavy_atom_ang": 0.7, "binding_energy_eV": {"r²SCAN": 778.2, "RPBE": 778.26, "PBEsol": 778.28}, "shifts": [{"from": "the substrate's own line", "eV": {"r²SCAN": -0.34, "RPBE": -0.34, "PBEsol": -0.32}, "initial-state_part_in_r²SCAN_eV": -0.02, "final-state_part_in_r²SCAN_eV": -0.32}], "in_r²SCAN": {"bader_charge_without_and_with_the_hole_e": [-0.1, -0.08], "correction_for_the_hole's_images_already_included_eV": 0.0}}, {"line": "Si 2p3/2", "atom": "Si6", "which_is": "surface Si bonded to 2 Co and Si, and to O of the species", "atoms_like_it_with_itself": 1, "bond_lengths_ang": {"Co": [2.21, 2.22], "Si": [2.5], "species O": [1.71]}, "height_over_the_clean_face's_outermost_heavy_atom_ang": 0.1, "binding_energy_eV": {"r²SCAN": 99.17, "RPBE": 99.26, "PBEsol": 99.4}, "shifts": [{"from": "the substrate's own line", "eV": {"r²SCAN": -0.22, "RPBE": -0.24, "PBEsol": -0.18}, "initial-state_part_in_r²SCAN_eV": -0.08, "final-state_part_in_r²SCAN_eV": -0.14}], "in_r²SCAN": {"bader_charge_without_and_with_the_hole_e": [1.11, 0.44], "correction_for_the_hole's_images_already_included_eV": 0.0}}], "agreement_of_the_functionals": {"shifts_whose_sign_they_agree_on": 6, "shifts_whose_sign_they_disagree_on": 0, "their_mean_span": "0.10 eV, or 4% of the shifts' mean size"}, "clean_face's_top_atoms'_binding_energies_in_r²SCAN_eV": ["Si bonded to 3 Co and 3 Si, 0.0 Å deep: 98.54", "Co bonded to 7 Si, 0.7 Å deep: 778.24", "Si bonded to 4 Co and 3 Si, 1.4 Å deep: 99.23", "Si bonded to 4 Co, 2.9 Å deep: 99.33"], "structure": {"about": "In Å, with z along the outward normal. The atoms with lines are numbered, and the rest of the species and the slab's nearest atoms follow.", "cell_ang": [[11.259, 0.0, 0.0], [-5.629, 9.75, 0.0], [0.0, 0.0, 22.0]], "atoms": ["O1 0.00 0.00 0.00", "N2 2.59 1.02 3.07", "N3 2.49 0.90 4.17", "Si4 -0.98 1.19 -0.80", "Co5 2.78 1.22 1.30", "Si6 -1.18 -1.05 0.65", "Co -0.90 -3.12 -0.05", "Co -2.93 0.14 -0.02", "Si 2.97 1.27 -0.96", "Si 1.01 2.54 0.83", "Co -0.87 3.32 -0.01", "Si 3.00 -0.97 0.74", "Co -0.89 1.20 -3.09", "Si 4.75 2.34 0.71", "Si -2.85 -2.05 -0.91", "Si -2.78 2.29 0.62", "Si 0.94 -2.20 -0.90", "Co 2.86 3.38 -0.08", "Si -2.81 0.14 -2.33", "Co 4.74 0.15 -0.07", "Si -0.90 3.39 -2.34", "Si 0.97 0.13 -2.61", "Si -4.72 -1.04 0.61", "Si 2.82 5.55 0.55"]}, "run_times": ["the ground state of a slab in VASP, in PBEsol and then RPBE and then r²SCAN (84 atoms): 1,479 s on 16 vCPUs (AMD EPYC).", "a core hole of a slab in VASP, in PBEsol and then RPBE and then r²SCAN, 6 runs (84 atoms): 1,147 to 1,993 s each on 16 vCPUs (AMD EPYC)."]}